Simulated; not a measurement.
{"formula": "ZnZr4N2S", "space_group": "P-6m2", "property": "Bader charges", "method": {"name": "r²SCAN, with Bader's analysis of the density", "program": "our DFT code", "known_error": "In our tests on over 100 crystals, our DFT code's and VASP's mean charges of an element differed by 0.01 e in the median, and by about 0.3 e at most, in perchlorates, where our DFT code's match a calculation with all the electrons."}, "notes": ["Sites are numbered by element in the order of the structure's list, and are given only where an element's atoms differ by 0.05 e or more.", "A Bader charge is not an oxidation state: in a salt it's usually smaller, and in an alloy it also counts how the atoms share the space.", "Our own script averages the atoms' charges, and gives any maximum of the density on a bond between two like atoms of a non-metal or metalloid to those atoms.", "Electrons between the atoms, as in an electride, count as an atom's unless the density has a maximum there."], "values": {"mean_charges_e": {"Zn": -1.15, "Zr": 1.65, "N": -1.99, "S": -1.47}, "charges_of_unlike_sites_e": {"Zr1": 1.71, "Zr2": 1.59}, "mean_basin_volumes_Å3": {"Zn": 23.9, "Zr": 13.7, "N": 12.7, "S": 20.3}}, "structure": {"cell": {"a": 3.332, "c": 12.949}, "sites": [["Zn", "1a", 0, 0, 0], ["Zr", "2g", 0, 0, 0.3601], ["Zr", "2h", "1/3", "2/3", 0.171], ["N", "2i", "2/3", "1/3", 0.2614], ["S", "1d", "1/3", "2/3", 0.5]], "relaxed_in": "r²SCAN", "starting_structure": "a calculated one from the Open Quantum Materials Database"}, "ground_state": {"method": "r²SCAN", "program": "our DFT code", "energy_above_hull_meV_per_atom": 88, "magnetic_order": "none"}, "run_times": {"this_property": ["Our DFT code, r²SCAN single point with Bader charges (8 atoms, 900 k-points): 27 s on 4 vCPUs (AMD EPYC)."]}}